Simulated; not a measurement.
{"formula": "Rb2MnSnI6", "space_group": "R-3", "property": "band gap", "method": {"name": "HSE06, without phonons or spin–orbit coupling, but for the values that name the coupling", "program": "dft", "known_error": "We have no test on such magnets, and in our tests on 44 magnetic insulators of 3d metals HSE06 missed the measured gap by 0.7 eV on average."}, "notes": ["Whether the gap is direct is judged in the zone of the magnetic cell, which is twice as large as the crystal's primitive cell and folds its bands.", "That is with the moments along c, and is only an estimate, since a magnet's band edges may be other states in the two methods.", "The remaining notes are on the crystal's structure and ground state.", "r²SCAN+U+rVV10 can choose the wrong magnetic order, or give one to a crystal that really has none."], "structure": {"cell": {"a": 8.477, "c": 19.865}, "sites": [["Rb", "6c", 0, 0, 0.2453], ["Mn", "3a", 0, 0, 0], ["Sn", "3b", 0, 0, 0.5], ["I", "18f", 0.0164, 0.436, 0.7486]], "relaxed_in": "r²SCAN+U+rVV10 (U = 1.7 eV on Mn)", "starting_structure": "a calculated one from the Alexandria database"}, "values": {"band_gap_eV": 2.43, "gap_type": "indirect", "least_direct_gap_eV": 2.47, "band_gap_with_spin_orbit_eV": 2.33, "sizes_of_the_largest_moments_within_atomic_spheres_μB": {"Mn": 4.61}}, "ground_state": {"method": "r²SCAN+U+rVV10", "program": "dft", "energy_above_hull_meV_per_atom": 40, "band_gap_eV": 2.07, "band_gap_with_spin_orbit_eV": 1.97, "magnetic_order": "antiferromagnetic"}, "notes_on_the_results": {"notes": ["The gap with spin–orbit coupling is HSE06's, less the 0.10 eV that the coupling takes from the gap in r²SCAN+U+rVV10 on this structure."]}, "run_times": {"this_property": ["HSE06 single point with band energies (20 atoms, 12 k-points, bands at 8 k-points, spin-polarised): 2.5 min on 32 vCPUs (Intel Xeon).", "PBEsol+U single point (20 atoms, 4 k-points, spin-polarised): 18 s on 4 vCPUs (Intel Xeon).", "HSE06 single point (20 atoms, 12 k-points, spin-polarised): 59 s on 32 vCPUs (Intel Xeon).", "Together these used 1.9 vCPU-hours."]}}